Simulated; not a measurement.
{"series": "CH3CH(CH)CH3*, on the clean faces of conductors", "what_changes": "the face", "about": "These values are gathered from the members' own records, and the series may have further members that aren't given here. A pair of members is compared in the methods that have both. The methods disagree on it if two put it in opposite orders, each by more than any stated margin, and it's otherwise too close to tell if one is within that margin. Signs are counted likewise. A percentage is null where the mean size is within the margin. Agreement between methods doesn't show that they're right.", "quantities": [{"quantity": "the energy of 4 CH4(g) → CH3CH(CH)CH3* + 4 H2(g), in eV", "methods_and_checks": ["Plane-wave PAW DFT. rev-vdW-DF2 made the structures and vibrations, from starts that learned potentials proposed, and r²SCAN+rVV10, optB88-vdW and RPBE are single points on those structures. optB88-vdW is close kin to rev-vdW-DF2, so their agreement shows little, and RPBE has no dispersion, so it binds large fragments too weakly. A star marks what is adsorbed. Each fragment is alone in its cell on a clean face, where a film that grows is crowded and rough. Energies are electronic, with no zero-point energy unless they say so. Against 9 binding energies of H, O and small molecules on Ru, Rh and Ir, derived from measurements, the mean absolute error was 0.33 eV (29% of the mean size) in rev-vdW-DF2, 0.49 (43%) in r²SCAN+rVV10, 0.33 (29%) in optB88-vdW and 0.29 (25%) in RPBE. In rev-vdW-DF2, all of them were too strong. RPBE's error is mostly that of NH₃ and two alkanes, which it binds too weakly or not at all. In rev-vdW-DF2, 7 differences between them of over 0.2 eV (0.61 on average) were 25% off, and 100% had the right sign. So rev-vdW-DF2 missed our pass mark (0.2 eV and 25%, with differences under 50% off and 85% right in sign). Trends between faces are barely tested. No measured case had a halogen, a precursor or a large ligand, or was on Mo or a compound."], "members": [{"member": "CoAl(110)", "note": "In DFT 1 of its 5 starts didn't stay whole, and the lowest of those became CH3CH(C)CH3* + H*, so this minimum may be a high and short-lived one, whose energy is no guide to how strongly the face binds it.", "rev-vdW-DF2": 2.24, "r²SCAN+rVV10": 2.37, "optB88-vdW": 2.33, "RPBE": 3.58}, {"member": "NiAl(110)", "rev-vdW-DF2": 3.16, "r²SCAN+rVV10": 3.4, "optB88-vdW": 3.15, "RPBE": 4.47}, {"member": "γ-TiAl(110)", "rev-vdW-DF2": 2.42, "r²SCAN+rVV10": 2.72, "optB88-vdW": 2.43, "RPBE": 3.83}], "agreement": {"margin": 0.05, "all methods but RPBE": {"on_each_member's_sign": {"agree": 3, "disagree": 0}, "on_each_pair's_order": {"agree": 3, "disagree": 0}}, "all methods": {"on_each_member's_sign": {"agree": 3, "disagree": 0}, "on_each_pair's_order": {"agree": 3, "disagree": 0}}, "r²SCAN+rVV10 against rev-vdW-DF2": {"on_each_member's_sign": {"agree": 3, "disagree": 0}, "on_each_pair's_order": {"agree": 3, "disagree": 0}, "mean_difference": 0.223, "mean_absolute_difference_as_percent_of_the_mean_size": 8.6, "mean_absolute_difference_in_changes_between_members_as_percent_of_their_mean_size": 18.5}, "optB88-vdW against rev-vdW-DF2": {"on_each_member's_sign": {"agree": 3, "disagree": 0}, "on_each_pair's_order": {"agree": 3, "disagree": 0}, "mean_difference": 0.03, "mean_absolute_difference_as_percent_of_the_mean_size": 1.4, "mean_absolute_difference_in_changes_between_members_as_percent_of_their_mean_size": 10.9}, "RPBE against rev-vdW-DF2": {"on_each_member's_sign": {"agree": 3, "disagree": 0}, "on_each_pair's_order": {"agree": 3, "disagree": 0}, "mean_difference": 1.35, "mean_absolute_difference_as_percent_of_the_mean_size": 51.9, "mean_absolute_difference_in_changes_between_members_as_percent_of_their_mean_size": 10.9}}}]}